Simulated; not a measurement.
{"series": "on α-cristobalite SiO₂(101) with 4.9 single silanols per nm²: first MCl₃ binds at O–H and loses Cl as HCl; and in this step an H atom takes the grafted group's Cl, as HCl", "what_changes": "the central atom M", "about": "These values are gathered from the members' own records, and the series may have further members that aren't given here. A pair of members is compared in the methods that have both. The methods disagree on it if two put it in opposite orders, each by more than any stated margin, and it's otherwise too close to tell if one is within that margin. Signs are counted likewise. A percentage is null where the mean size is within the margin. Agreement between methods doesn't show that they're right.", "quantities": [{"quantity": "the barrier from the lowest earlier minimum on the surface to the saddle, in eV", "methods_and_checks": [{"for": ["Al", "Ga"], "about": "Plane-wave PAW DFT on slabs in the DFT code, with no zero-point terms. A learned potential proposed the structures, r²SCAN+rVV10 converged them, and any other method is a single point on those. This sort of step hasn't been checked against measurements. Where 17 of our saddles' energies from the gas were set against experiments, mostly for small molecules on silicon and metals, r²SCAN+rVV10 was off by 0.38 eV on average (70% of their mean size), and too low in 16. On the same structures the error was 0.30 eV (55%) in rev-vdW-DF2, 0.28 eV (51%) in RPBE. RPBE has no dispersion term, so can put a state that dispersion binds, as it does a large adsorbed molecule, far too high. The methods' agreement is therefore also counted without it."}, {"for": ["B", "Sb"], "about": "Plane-wave PAW DFT on slabs in the DFT code, with no zero-point terms. A learned potential proposed the structures, r²SCAN+rVV10 converged them, and any other method is a single point on those. This sort of step hasn't been checked against measurements. Where 17 of our saddles' energies from the gas were set against experiments, mostly for small molecules on silicon and metals, r²SCAN+rVV10 was off by 0.38 eV on average (70% of their mean size), and too low in 16. On the same structures the error was 0.30 eV (55%) in rev-vdW-DF2, 0.28 eV (51%) in RPBE. RPBE has no dispersion term, so can put a state that dispersion binds, as it does a large adsorbed molecule, far too high. The methods' agreement is therefore also counted without it. A value “on a cluster” is a hybrid's on the slab, corrected to the named method on a cluster that is cut from it, and so isn't independent of that hybrid's."}], "members": [{"member": "Al", "note": "Its radical was aimed by rule, with no wider search.", "r²SCAN+rVV10": 0.98, "HSE06-D3(BJ)": 1.01, "rev-vdW-DF2": 0.71, "RPBE": 0.71, "ωB97M-V": 1.21}, {"member": "B", "note": "Its radical was aimed by rule, with no wider search.", "r²SCAN+rVV10": 0.82, "CCSD(T) on a cluster": 1.11, "HSE06-D3(BJ)": 0.96, "rev-vdW-DF2": 0.7, "RPBE": 0.66, "ωB97M-V": 1.15}, {"member": "Ga", "note": "Its radical was aimed by rule, with no wider search.", "r²SCAN+rVV10": 0.4, "HSE06-D3(BJ)": 0.48, "rev-vdW-DF2": 0.16, "RPBE": 0.16, "ωB97M-V": 0.62}, {"member": "Sb", "note": "Its radical was aimed by rule, with no wider search.", "r²SCAN+rVV10": 0.06, "CCSD(T) on a cluster": 0.27, "HSE06-D3(BJ)": 0.15, "rev-vdW-DF2": -0.03, "RPBE": 0.03, "ωB97M-V": 0.25}], "agreement": {"margin": 0.03, "all methods but RPBE and CCSD(T) on a cluster": {"on_each_member's_sign": {"agree": 3, "disagree": 0, "too_close_to_tell": 1}, "on_each_pair's_order": {"agree": 5, "disagree": 0, "too_close_to_tell": 1}}, "all methods": {"on_each_member's_sign": {"agree": 3, "disagree": 0, "too_close_to_tell": 1}, "on_each_pair's_order": {"agree": 5, "disagree": 0, "too_close_to_tell": 1}}, "HSE06-D3(BJ) against r²SCAN+rVV10": {"on_each_member's_sign": {"agree": 4, "disagree": 0}, "on_each_pair's_order": {"agree": 6, "disagree": 0}, "mean_difference": 0.085, "mean_absolute_difference_as_percent_of_the_mean_size": 15.0, "mean_absolute_difference_in_changes_between_members_as_percent_of_their_mean_size": 10.7}, "rev-vdW-DF2 against r²SCAN+rVV10": {"on_each_member's_sign": {"agree": 3, "disagree": 0, "too_close_to_tell": 1}, "on_each_pair's_order": {"agree": 5, "disagree": 0, "too_close_to_tell": 1}, "mean_difference": -0.18, "mean_absolute_difference_as_percent_of_the_mean_size": 31.9, "mean_absolute_difference_in_changes_between_members_as_percent_of_their_mean_size": 20.8}, "ωB97M-V against r²SCAN+rVV10": {"on_each_member's_sign": {"agree": 4, "disagree": 0}, "on_each_pair's_order": {"agree": 6, "disagree": 0}, "mean_difference": 0.242, "mean_absolute_difference_as_percent_of_the_mean_size": 42.9, "mean_absolute_difference_in_changes_between_members_as_percent_of_their_mean_size": 13.5}, "RPBE against r²SCAN+rVV10": {"on_each_member's_sign": {"agree": 3, "disagree": 0, "too_close_to_tell": 1}, "on_each_pair's_order": {"agree": 6, "disagree": 0}, "mean_difference": -0.175, "mean_absolute_difference_as_percent_of_the_mean_size": 31.0, "mean_absolute_difference_in_changes_between_members_as_percent_of_their_mean_size": 25.2}, "CCSD(T) on a cluster against r²SCAN+rVV10": {"on_each_member's_sign": {"agree": 2, "disagree": 0}, "on_each_pair's_order": {"agree": 1, "disagree": 0}, "mean_difference": 0.25, "mean_absolute_difference_as_percent_of_the_mean_size": 56.8, "mean_absolute_difference_in_changes_between_members_as_percent_of_their_mean_size": 10.5}}}, {"quantity": "the largest rise on the whole way from the reactants to the products, any desorption included, in eV", "methods_and_checks": [{"for": ["Al", "Ga"], "about": "Plane-wave PAW DFT on slabs in the DFT code, with no zero-point terms. A learned potential proposed the structures, r²SCAN+rVV10 converged them, and any other method is a single point on those. This sort of step hasn't been checked against measurements. Where 17 of our saddles' energies from the gas were set against experiments, mostly for small molecules on silicon and metals, r²SCAN+rVV10 was off by 0.38 eV on average (70% of their mean size), and too low in 16. On the same structures the error was 0.30 eV (55%) in rev-vdW-DF2, 0.28 eV (51%) in RPBE. RPBE has no dispersion term, so can put a state that dispersion binds, as it does a large adsorbed molecule, far too high. The methods' agreement is therefore also counted without it."}, {"for": ["B", "Sb"], "about": "Plane-wave PAW DFT on slabs in the DFT code, with no zero-point terms. A learned potential proposed the structures, r²SCAN+rVV10 converged them, and any other method is a single point on those. This sort of step hasn't been checked against measurements. Where 17 of our saddles' energies from the gas were set against experiments, mostly for small molecules on silicon and metals, r²SCAN+rVV10 was off by 0.38 eV on average (70% of their mean size), and too low in 16. On the same structures the error was 0.30 eV (55%) in rev-vdW-DF2, 0.28 eV (51%) in RPBE. RPBE has no dispersion term, so can put a state that dispersion binds, as it does a large adsorbed molecule, far too high. The methods' agreement is therefore also counted without it. A value “on a cluster” is a hybrid's on the slab, corrected to the named method on a cluster that is cut from it, and so isn't independent of that hybrid's."}], "members": [{"member": "Al", "note": "Its radical was aimed by rule, with no wider search.", "r²SCAN+rVV10": 1.02, "HSE06-D3(BJ)": 1.01, "rev-vdW-DF2": 0.73, "RPBE": 0.79, "ωB97M-V": 1.25}, {"member": "B", "note": "Its radical was aimed by rule, with no wider search.", "r²SCAN+rVV10": 0.82, "CCSD(T) on a cluster": 1.13, "HSE06-D3(BJ)": 0.96, "rev-vdW-DF2": 0.7, "RPBE": 0.73, "ωB97M-V": 1.16}, {"member": "Ga", "note": "Its radical was aimed by rule, with no wider search.", "r²SCAN+rVV10": 0.4, "HSE06-D3(BJ)": 0.48, "rev-vdW-DF2": 0.37, "RPBE": 0.22, "ωB97M-V": 0.64}, {"member": "Sb", "note": "Its radical was aimed by rule, with no wider search.", "r²SCAN+rVV10": 0.4, "CCSD(T) on a cluster": 0.36, "HSE06-D3(BJ)": 0.42, "rev-vdW-DF2": 0.38, "RPBE": 0.1, "ωB97M-V": 0.36}], "agreement": {"margin": 0.03, "all methods but RPBE and CCSD(T) on a cluster": {"on_each_member's_sign": {"agree": 4, "disagree": 0}, "on_each_pair's_order": {"agree": 4, "disagree": 0, "too_close_to_tell": 2}}, "all methods": {"on_each_member's_sign": {"agree": 4, "disagree": 0}, "on_each_pair's_order": {"agree": 4, "disagree": 0, "too_close_to_tell": 2}}, "HSE06-D3(BJ) against r²SCAN+rVV10": {"on_each_member's_sign": {"agree": 4, "disagree": 0}, "on_each_pair's_order": {"agree": 5, "disagree": 0, "too_close_to_tell": 1}, "mean_difference": 0.0575, "mean_absolute_difference_as_percent_of_the_mean_size": 9.5, "mean_absolute_difference_in_changes_between_members_as_percent_of_their_mean_size": 22.4}, "rev-vdW-DF2 against r²SCAN+rVV10": {"on_each_member's_sign": {"agree": 4, "disagree": 0}, "on_each_pair's_order": {"agree": 4, "disagree": 0, "too_close_to_tell": 2}, "mean_difference": -0.115, "mean_absolute_difference_as_percent_of_the_mean_size": 17.4, "mean_absolute_difference_in_changes_between_members_as_percent_of_their_mean_size": 39.5}, "ωB97M-V against r²SCAN+rVV10": {"on_each_member's_sign": {"agree": 4, "disagree": 0}, "on_each_pair's_order": {"agree": 5, "disagree": 0, "too_close_to_tell": 1}, "mean_difference": 0.192, "mean_absolute_difference_as_percent_of_the_mean_size": 32.2, "mean_absolute_difference_in_changes_between_members_as_percent_of_their_mean_size": 50.4}, "RPBE against r²SCAN+rVV10": {"on_each_member's_sign": {"agree": 4, "disagree": 0}, "on_each_pair's_order": {"agree": 5, "disagree": 0, "too_close_to_tell": 1}, "mean_difference": -0.2, "mean_absolute_difference_as_percent_of_the_mean_size": 30.3, "mean_absolute_difference_in_changes_between_members_as_percent_of_their_mean_size": 29.8}, "CCSD(T) on a cluster against r²SCAN+rVV10": {"on_each_member's_sign": {"agree": 2, "disagree": 0}, "on_each_pair's_order": {"agree": 1, "disagree": 0}, "mean_difference": 0.135, "mean_absolute_difference_as_percent_of_the_mean_size": 28.7, "mean_absolute_difference_in_changes_between_members_as_percent_of_their_mean_size": 83.3}}}, {"quantity": "the saddle's energy from the gas, in eV", "methods_and_checks": [{"for": ["Al", "Ga"], "about": "Plane-wave PAW DFT on slabs in the DFT code, with no zero-point terms. A learned potential proposed the structures, r²SCAN+rVV10 converged them, and any other method is a single point on those. This sort of step hasn't been checked against measurements. Where 17 of our saddles' energies from the gas were set against experiments, mostly for small molecules on silicon and metals, r²SCAN+rVV10 was off by 0.38 eV on average (70% of their mean size), and too low in 16. On the same structures the error was 0.30 eV (55%) in rev-vdW-DF2, 0.28 eV (51%) in RPBE. RPBE has no dispersion term, so can put a state that dispersion binds, as it does a large adsorbed molecule, far too high. The methods' agreement is therefore also counted without it."}, {"for": ["B", "Sb"], "about": "Plane-wave PAW DFT on slabs in the DFT code, with no zero-point terms. A learned potential proposed the structures, r²SCAN+rVV10 converged them, and any other method is a single point on those. This sort of step hasn't been checked against measurements. Where 17 of our saddles' energies from the gas were set against experiments, mostly for small molecules on silicon and metals, r²SCAN+rVV10 was off by 0.38 eV on average (70% of their mean size), and too low in 16. On the same structures the error was 0.30 eV (55%) in rev-vdW-DF2, 0.28 eV (51%) in RPBE. RPBE has no dispersion term, so can put a state that dispersion binds, as it does a large adsorbed molecule, far too high. The methods' agreement is therefore also counted without it. A value “on a cluster” is a hybrid's on the slab, corrected to the named method on a cluster that is cut from it, and so isn't independent of that hybrid's."}], "members": [{"member": "Al", "note": "Its radical was aimed by rule, with no wider search.", "r²SCAN+rVV10": 0.88, "HSE06-D3(BJ)": 0.98, "rev-vdW-DF2": 0.62, "RPBE": 0.79, "ωB97M-V": 1.25}, {"member": "B", "note": "Its radical was aimed by rule, with no wider search.", "r²SCAN+rVV10": 0.73, "CCSD(T) on a cluster": 1.13, "HSE06-D3(BJ)": 0.91, "rev-vdW-DF2": 0.61, "RPBE": 0.73, "ωB97M-V": 1.16}, {"member": "Ga", "note": "Its radical was aimed by rule, with no wider search.", "r²SCAN+rVV10": 0.3, "HSE06-D3(BJ)": 0.43, "rev-vdW-DF2": 0.07, "RPBE": 0.22, "ωB97M-V": 0.64}, {"member": "Sb", "note": "Its radical was aimed by rule, with no wider search.", "r²SCAN+rVV10": -0.04, "CCSD(T) on a cluster": 0.28, "HSE06-D3(BJ)": 0.11, "rev-vdW-DF2": -0.13, "RPBE": 0.1, "ωB97M-V": 0.29}], "agreement": {"margin": 0.03, "all methods but RPBE and CCSD(T) on a cluster": {"on_each_member's_sign": {"agree": 3, "disagree": 1}, "on_each_pair's_order": {"agree": 5, "disagree": 0, "too_close_to_tell": 1}}, "all methods": {"on_each_member's_sign": {"agree": 3, "disagree": 1}, "on_each_pair's_order": {"agree": 5, "disagree": 0, "too_close_to_tell": 1}}, "HSE06-D3(BJ) against r²SCAN+rVV10": {"on_each_member's_sign": {"agree": 3, "disagree": 1}, "on_each_pair's_order": {"agree": 6, "disagree": 0}, "mean_difference": 0.14, "mean_absolute_difference_as_percent_of_the_mean_size": 28.7, "mean_absolute_difference_in_changes_between_members_as_percent_of_their_mean_size": 8.2}, "rev-vdW-DF2 against r²SCAN+rVV10": {"on_each_member's_sign": {"agree": 4, "disagree": 0}, "on_each_pair's_order": {"agree": 5, "disagree": 0, "too_close_to_tell": 1}, "mean_difference": -0.175, "mean_absolute_difference_as_percent_of_the_mean_size": 35.9, "mean_absolute_difference_in_changes_between_members_as_percent_of_their_mean_size": 19.4}, "ωB97M-V against r²SCAN+rVV10": {"on_each_member's_sign": {"agree": 3, "disagree": 1}, "on_each_pair's_order": {"agree": 6, "disagree": 0}, "mean_difference": 0.367, "mean_absolute_difference_as_percent_of_the_mean_size": 75.4, "mean_absolute_difference_in_changes_between_members_as_percent_of_their_mean_size": 10.3}, "RPBE against r²SCAN+rVV10": {"on_each_member's_sign": {"agree": 3, "disagree": 1}, "on_each_pair's_order": {"agree": 6, "disagree": 0}, "mean_difference": -0.0075, "mean_absolute_difference_as_percent_of_the_mean_size": 15.9, "mean_absolute_difference_in_changes_between_members_as_percent_of_their_mean_size": 24.1}, "CCSD(T) on a cluster against r²SCAN+rVV10": {"on_each_member's_sign": {"agree": 1, "disagree": 1}, "on_each_pair's_order": {"agree": 1, "disagree": 0}, "mean_difference": 0.36, "mean_absolute_difference_as_percent_of_the_mean_size": 93.5, "mean_absolute_difference_in_changes_between_members_as_percent_of_their_mean_size": 10.4}}}, {"quantity": "the adsorption energy, in eV", "methods_and_checks": [{"for": ["Al", "Ga"], "about": "Plane-wave PAW DFT on slabs in the DFT code, with no zero-point terms. A learned potential proposed the structures, r²SCAN+rVV10 converged them, and any other method is a single point on those. This sort of step hasn't been checked against measurements. Where 17 of our saddles' energies from the gas were set against experiments, mostly for small molecules on silicon and metals, r²SCAN+rVV10 was off by 0.38 eV on average (70% of their mean size), and too low in 16. On the same structures the error was 0.30 eV (55%) in rev-vdW-DF2, 0.28 eV (51%) in RPBE. RPBE has no dispersion term, so can put a state that dispersion binds, as it does a large adsorbed molecule, far too high. The methods' agreement is therefore also counted without it."}, {"for": ["B", "Sb"], "about": "Plane-wave PAW DFT on slabs in the DFT code, with no zero-point terms. A learned potential proposed the structures, r²SCAN+rVV10 converged them, and any other method is a single point on those. This sort of step hasn't been checked against measurements. Where 17 of our saddles' energies from the gas were set against experiments, mostly for small molecules on silicon and metals, r²SCAN+rVV10 was off by 0.38 eV on average (70% of their mean size), and too low in 16. On the same structures the error was 0.30 eV (55%) in rev-vdW-DF2, 0.28 eV (51%) in RPBE. RPBE has no dispersion term, so can put a state that dispersion binds, as it does a large adsorbed molecule, far too high. The methods' agreement is therefore also counted without it. A value “on a cluster” is a hybrid's on the slab, corrected to the named method on a cluster that is cut from it, and so isn't independent of that hybrid's."}], "members": [{"member": "Al", "note": "Its radical was aimed by rule, with no wider search.", "r²SCAN+rVV10": -0.1, "HSE06-D3(BJ)": -0.04, "rev-vdW-DF2": -0.09, "RPBE": 0.08, "ωB97M-V": 0.04}, {"member": "B", "note": "Its radical was aimed by rule, with no wider search.", "r²SCAN+rVV10": -0.09, "CCSD(T) on a cluster": 0.01, "HSE06-D3(BJ)": -0.05, "rev-vdW-DF2": -0.08, "RPBE": 0.07, "ωB97M-V": 0.02}, {"member": "Ga", "note": "Its radical was aimed by rule, with no wider search.", "r²SCAN+rVV10": -0.1, "HSE06-D3(BJ)": -0.05, "rev-vdW-DF2": -0.09, "RPBE": 0.06, "ωB97M-V": 0.02}, {"member": "Sb", "note": "Its radical was aimed by rule, with no wider search.", "r²SCAN+rVV10": -0.1, "CCSD(T) on a cluster": 0.01, "HSE06-D3(BJ)": -0.03, "rev-vdW-DF2": -0.1, "RPBE": 0.08, "ωB97M-V": 0.04}], "agreement": {"margin": 0.03, "all methods but RPBE and CCSD(T) on a cluster": {"on_each_member's_sign": {"agree": 0, "disagree": 2, "too_close_to_tell": 2}, "on_each_pair's_order": {"agree": 0, "disagree": 0, "too_close_to_tell": 6}}, "all methods": {"on_each_member's_sign": {"agree": 0, "disagree": 4}, "on_each_pair's_order": {"agree": 0, "disagree": 0, "too_close_to_tell": 6}}, "HSE06-D3(BJ) against r²SCAN+rVV10": {"on_each_member's_sign": {"agree": 3, "disagree": 0, "too_close_to_tell": 1}, "on_each_pair's_order": {"agree": 0, "disagree": 0, "too_close_to_tell": 6}, "mean_difference": 0.055, "mean_absolute_difference_as_percent_of_the_mean_size": 56.4, "mean_absolute_difference_in_changes_between_members_as_percent_of_their_mean_size": null}, "rev-vdW-DF2 against r²SCAN+rVV10": {"on_each_member's_sign": {"agree": 4, "disagree": 0}, "on_each_pair's_order": {"agree": 0, "disagree": 0, "too_close_to_tell": 6}, "mean_difference": 0.0075, "mean_absolute_difference_as_percent_of_the_mean_size": 7.7, "mean_absolute_difference_in_changes_between_members_as_percent_of_their_mean_size": null}, "ωB97M-V against r²SCAN+rVV10": {"on_each_member's_sign": {"agree": 0, "disagree": 2, "too_close_to_tell": 2}, "on_each_pair's_order": {"agree": 0, "disagree": 0, "too_close_to_tell": 6}, "mean_difference": 0.128, "mean_absolute_difference_as_percent_of_the_mean_size": 130.8, "mean_absolute_difference_in_changes_between_members_as_percent_of_their_mean_size": null}, "RPBE against r²SCAN+rVV10": {"on_each_member's_sign": {"agree": 0, "disagree": 4}, "on_each_pair's_order": {"agree": 0, "disagree": 0, "too_close_to_tell": 6}, "mean_difference": 0.17, "mean_absolute_difference_as_percent_of_the_mean_size": 174.4, "mean_absolute_difference_in_changes_between_members_as_percent_of_their_mean_size": null}, "CCSD(T) on a cluster against r²SCAN+rVV10": {"on_each_member's_sign": {"agree": 0, "disagree": 0, "too_close_to_tell": 2}, "on_each_pair's_order": {"agree": 0, "disagree": 0, "too_close_to_tell": 1}, "mean_difference": 0.105, "mean_absolute_difference_as_percent_of_the_mean_size": 110.5, "mean_absolute_difference_in_changes_between_members_as_percent_of_their_mean_size": null}}}, {"quantity": "the reaction energy, in eV", "methods_and_checks": [{"for": ["Al", "Ga"], "about": "Plane-wave PAW DFT on slabs in the DFT code, with no zero-point terms. A learned potential proposed the structures, r²SCAN+rVV10 converged them, and any other method is a single point on those. This sort of step hasn't been checked against measurements. Where 17 of our saddles' energies from the gas were set against experiments, mostly for small molecules on silicon and metals, r²SCAN+rVV10 was off by 0.38 eV on average (70% of their mean size), and too low in 16. On the same structures the error was 0.30 eV (55%) in rev-vdW-DF2, 0.28 eV (51%) in RPBE. RPBE has no dispersion term, so can put a state that dispersion binds, as it does a large adsorbed molecule, far too high. The methods' agreement is therefore also counted without it."}, {"for": ["B", "Sb"], "about": "Plane-wave PAW DFT on slabs in the DFT code, with no zero-point terms. A learned potential proposed the structures, r²SCAN+rVV10 converged them, and any other method is a single point on those. This sort of step hasn't been checked against measurements. Where 17 of our saddles' energies from the gas were set against experiments, mostly for small molecules on silicon and metals, r²SCAN+rVV10 was off by 0.38 eV on average (70% of their mean size), and too low in 16. On the same structures the error was 0.30 eV (55%) in rev-vdW-DF2, 0.28 eV (51%) in RPBE. RPBE has no dispersion term, so can put a state that dispersion binds, as it does a large adsorbed molecule, far too high. The methods' agreement is therefore also counted without it. A value “on a cluster” is a hybrid's on the slab, corrected to the named method on a cluster that is cut from it, and so isn't independent of that hybrid's."}], "members": [{"member": "Al", "note": "Its radical was aimed by rule, with no wider search.", "r²SCAN+rVV10": 0.92, "HSE06-D3(BJ)": 0.95, "rev-vdW-DF2": 0.64, "RPBE": 0.52, "ωB97M-V": 1.07}, {"member": "B", "note": "Its radical was aimed by rule, with no wider search.", "r²SCAN+rVV10": 0.61, "CCSD(T) on a cluster": 0.7, "HSE06-D3(BJ)": 0.71, "rev-vdW-DF2": 0.53, "RPBE": 0.34, "ωB97M-V": 0.79}, {"member": "Ga", "note": "Its radical was aimed by rule, with no wider search.", "r²SCAN+rVV10": -0.01, "HSE06-D3(BJ)": 0.04, "rev-vdW-DF2": -0.33, "RPBE": -0.48, "ωB97M-V": -0.01}, {"member": "Sb", "note": "Its radical was aimed by rule, with no wider search.", "r²SCAN+rVV10": -0.78, "HSE06-D3(BJ)": -0.79, "rev-vdW-DF2": -0.9, "RPBE": -1.04, "ωB97M-V": -0.9}], "agreement": {"margin": 0.03, "all methods but RPBE and CCSD(T) on a cluster": {"on_each_member's_sign": {"agree": 3, "disagree": 1}, "on_each_pair's_order": {"agree": 6, "disagree": 0}}, "all methods": {"on_each_member's_sign": {"agree": 3, "disagree": 1}, "on_each_pair's_order": {"agree": 6, "disagree": 0}}, "HSE06-D3(BJ) against r²SCAN+rVV10": {"on_each_member's_sign": {"agree": 3, "disagree": 0, "too_close_to_tell": 1}, "on_each_pair's_order": {"agree": 6, "disagree": 0}, "mean_difference": 0.0425, "mean_absolute_difference_as_percent_of_the_mean_size": 8.2, "mean_absolute_difference_in_changes_between_members_as_percent_of_their_mean_size": 6.1}, "rev-vdW-DF2 against r²SCAN+rVV10": {"on_each_member's_sign": {"agree": 3, "disagree": 0, "too_close_to_tell": 1}, "on_each_pair's_order": {"agree": 6, "disagree": 0}, "mean_difference": -0.2, "mean_absolute_difference_as_percent_of_the_mean_size": 34.5, "mean_absolute_difference_in_changes_between_members_as_percent_of_their_mean_size": 15.4}, "ωB97M-V against r²SCAN+rVV10": {"on_each_member's_sign": {"agree": 3, "disagree": 0, "too_close_to_tell": 1}, "on_each_pair's_order": {"agree": 6, "disagree": 0}, "mean_difference": 0.0525, "mean_absolute_difference_as_percent_of_the_mean_size": 19.4, "mean_absolute_difference_in_changes_between_members_as_percent_of_their_mean_size": 18.4}, "RPBE against r²SCAN+rVV10": {"on_each_member's_sign": {"agree": 3, "disagree": 0, "too_close_to_tell": 1}, "on_each_pair's_order": {"agree": 6, "disagree": 0}, "mean_difference": -0.35, "mean_absolute_difference_as_percent_of_the_mean_size": 60.3, "mean_absolute_difference_in_changes_between_members_as_percent_of_their_mean_size": 13.3}}}]}